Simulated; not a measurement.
{"formula": "(NH4)2Mn3(P2O7)2·2H2O", "space_group": "P2_1/c", "property": "band gap", "method": {"name": "HSE06, without phonons or spin–orbit coupling", "program": "dft"}, "notes": ["Excitations within a partly filled d shell can absorb light far below this gap.", "The remaining notes are on the crystal's structure and ground state.", "r²SCAN+U+rVV10 can choose the wrong magnetic order, or give one to a crystal that really has none."], "caution": "The crystal's structure or ground state is in some doubt; see the notes after the results.", "structure": {"cell": {"a": 9.343, "b": 8.236, "c": 9.431, "beta": 99.05}, "sites": [["N", "4e", 0.4306, 0.2369, 0.0225], ["H", "4e", 0.2231, 0.033, 0.7436], ["H", "4e", 0.352, 0.1917, 0.5547], ["H", "4e", 0.3805, -0.0079, 0.714], ["H", "4e", 0.4334, 0.1253, 0.0745], ["H", "4e", 0.4111, 0.2192, 0.9144], ["H", "4e", 0.4678, 0.7094, 0.9473], ["Mn", "2a", 0, 0, 0], ["Mn", "4e", 0.1379, 0.6394, 0.0023], ["P", "4e", 0.0993, 0.2001, 0.2887], ["P", "4e", 0.3016, 0.5568, 0.7331], ["O", "4e", 0.0054, 0.2048, 0.1413], ["O", "4e", 0.0432, 0.0787, 0.3886], ["O", "4e", 0.133, 0.1356, 0.8576], ["O", "4e", 0.186, 0.6243, 0.615], ["O", "4e", 0.255, 0.1311, 0.2584], ["O", "4e", 0.2785, 0.5034, 0.1679], ["O", "4e", 0.3041, 0.642, 0.8764], ["O", "4e", 0.4498, 0.5419, 0.6898]], "relaxed_in": "r²SCAN+U+rVV10 (U = 1.7 eV on Mn)", "starting_structure": "a measured one from the Crystallography Open Database"}, "values": {"band_gap_eV": 5.13, "gap_type": "direct", "valence_top_at": "Γ", "conduction_bottom_at": "Γ", "least_direct_gap_eV": 5.13, "sizes_of_the_largest_moments_within_atomic_spheres_μB": {"Mn": 4.27}}, "ground_state": {"method": "r²SCAN+U+rVV10", "program": "dft", "energy_above_hull_meV_per_atom": 0, "band_gap_eV": 3.93, "magnetic_order": "ferrimagnetic", "kind_of_order_is_decided_in_this_method": false}, "notes_on_the_results": {"notes": ["Both edges belong to the majority spin.", "The remaining notes are on the crystal's structure and ground state.", "The magnetic order is undecided, since the lowest states are too close to rank with confidence."], "on_the_method": {"known_error": "We have no test on such salts of divalent manganese, and in our tests on ten ionic halides without moments, to which it gave 4 to 6 eV, HSE06 was 1.1 to 2.6 eV narrower than the measured band gap."}}, "run_times": {"this_property": ["HSE06 single point with band energies (74 atoms, 8 k-points, bands at 4 k-points, spin-polarised): 87 s on 32 vCPUs (AMD EPYC)."]}}